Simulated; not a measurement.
{"property": "hyperfine couplings of a paramagnetic defect, as ESR and ENDOR would see them", "host": "wurtzite GaN", "formula": "GaN", "defect": "Mn on a site of Ga next to an interstitial F", "symbol": "Mn_Ga–F_i", "charge": 1, "spin_S": "1", "method": "Every coupling is calculated by DFT, and not measured, in the plane-wave PAW program VASP 6.6.1 (a patched build), with the tensors as in Szász, Hornos, Marsman and Gali (Phys. Rev. B 88, 075202). Each is under its method's name: the screened hybrid HSE06; DD-PBE0, an unscreened hybrid with a share of 1/ε∞ = 0.184 of exact exchange (with ε∞ from r²SCAN in our DFT code); the meta-GGA r²SCAN; or the GGA PBEsol. With less exact exchange a trapped carrier tends to spread further. The cell has 156 sites, on r²SCAN's lattice from our DFT code, with the Γ point alone, a cutoff of 405 eV and the PAW files F, Ga_d_GW, Mn_pv and N. The starting structure and the spin came from an earlier search over sites, shapes and spins, in r²SCAN and HSE06 in our DFT code. HSE06 relaxed it at that spin, aiming at forces under 0.05 eV/Å. Each method was then made self-consistent at that one structure and spin, from HSE06's orbitals. To show the one k-point's error, which is probably smaller in the hybrids, PBEsol was also run on a 2×2×2 Monkhorst–Pack mesh. The contact term includes VASP's perturbative term for the core's polarisation at F, Mn and N, which VASP finds with a GGA's potential in every method. It leaves out the frozen core's polarisation at Ga. No zero-field splitting is given, since this method can't give one for spins on heavier atoms or on separate anions. The calculation is scalar-relativistic, with no spin–orbit coupling, and so has no g shift and no orbital term. It has no vibrations either. Nuclear spins, moments and abundances are from EasySpin's table, after Stone (IAEA INDC(NDS)-0658 and 0650).", "lab_check": "For transition-metal guests' own nuclei, the method missed its check against 28 measured couplings: HSE06's median error in a coupling's size was 39%, with 8 within 30%. DD-PBE0's was 39%, r²SCAN's 51% and PBEsol's 48%. Even the 16 d³ and d⁵ ions of V to Fe, which have little orbital moment, were all too small in size in HSE06, by 30 to 57%. The 5 d⁷ and d⁸ ions of Co, Ni and Cu, whose orbital term is left out, were all too large, by 15 to 216%. For nuclei other than transition-metal guests' own, the method passed its check against 73 measured couplings of 45 centres: HSE06's median error in a coupling's size was 7%, with 65 within 30%. DD-PBE0's was 7%, r²SCAN's 10% and PBEsol's 19%. HSE06's median error in 16 measured quadrupole couplings' sizes was 8%, and 58 of 71 centres had the point group of their source's model. Signs weren't checked, and many of the measured values were read from abstracts or from others' tables. Another 8 measured centres have no finished calculation.", "known_error": "In tests in HSE06 on a few centres, the largest coupling of the atom with the most spin changed by up to 7% in a cell twice as large (5 centres, in SiC, AlN, Si₃N₄ and HfO₂), by up to 3% with a higher cutoff and finer grids (9 centres), and by under 1% when relaxed further (10). In the first two of those tests, weaker couplings changed by up to 11% and 6%. All of those were at the Γ point. For five more centres in smaller cells of InGaZnO₄, In₂O₃ and ZnO, three of them at a mean-value point, the higher cutoff and finer grids changed none by over 4%. In narrower gaps the spin reaches further, and the errors are larger: for Se⁺ in Si, in PBEsol, 512 sites on a mesh changed the nearest Si's coupling by about 20%, and a weaker one by over a factor of two. Each PAW file was tested on a few small radicals or free ions, against all-electron X2C in PySCF in the same functional, with the coupling's operator by our own code. Each isotope below has VASP's error in a for the worst test with s-like spin, and for the worst with pure p or d spin, whose a comes from polarisation alone, where there was such a test. Those errors are percentages of the all-electron HSE06 value, and a positive one lies on the side away from zero. With p or d spin, much of r²SCAN's and PBEsol's difference from HSE06 in a is this error in the core's treatment, so b and the atoms' spins compare the functionals more fairly. The field gradients weren't tested in that way. Quadrupole couplings of B, Zn, Ga, Ge and In may be somewhat off. Searching 61 defects again, with three times the random moves, found a lower state at 7 of their 183 stable charges (4%).", "definitions": "Couplings are for H = S·A·I, with the state's whole spin S, and include the sign of the isotope's magnetic moment. The isotropic part a is the contact term. The axial part b is half of the dipolar principal value of largest size, so an axial tensor has a + 2b along its axis and a − b across it. At g = 2, 28.0 MHz splits a line by 1 mT. Vzz is the electric field gradient's principal value of largest size, and η is |Vxx − Vyy|/|Vzz|. In the methods other than HSE06, b and Vzz are from the principal values whose axes lie nearest to HSE06's. An atom's spin is the net spin, in electrons, of all the space that is nearer to it than to any other atom, so a vacancy's is shared among its neighbours. The parts by angular momentum are those within its PAW sphere, which misses much of a diffuse orbital and can take in some of a neighbour's. Places are in Å from the defect's middle. They and the axes are in the Cartesian frame of the primitive cell below. A small v is a vacancy.", "notes": ["In HSE06 the opposed spins add to -0.76, with up to -0.22 on one atom. If that is a further unpaired electron, and not just polarisation, one determinant isn't a pure spin state, and these couplings lack the projection on to one, which can change them by a third or more.", "Spin lies in the d shell of Mn. Except in high-spin d⁵ and octahedral d³, the missing orbital term can change its couplings by up to a factor of three, or even their sign."], "structure_in_HSE06": {"in_words": "One Mn lies on a 4-fold site of Ga, with 1 F at 1.85 Å and 4 N at 1.87 to 1.91 Å. One F lies between the sites, with 1 Mn at 1.85 Å, 4 Ga at 2.03 to 2.59 Å and 6 N at 2.23 to 2.45 Å. Those two atoms are 1.85 Å apart.", "atoms_as_element_x_y_z_spin": ["Mn 0.00 0.85 -0.36 2.76", "F 0.00 -0.85 0.36 -0.01", "N 0.00 2.61 -0.97 -0.05", "N -1.59 0.08 -1.06 -0.21", "N 1.59 0.08 -1.06 -0.21", "N 0.00 1.04 1.55 -0.22", "Ga -1.58 -1.90 -0.36 0.01", "Ga 1.58 -1.90 -0.36 0.01", "N 1.66 -1.91 1.63 0.00", "N -1.67 -1.91 1.63 0.00", "N 0.00 -2.85 -1.06 0.00", "Ga 1.62 -0.05 2.21 0.01", "Ga -1.63 -0.05 2.21 0.01", "Ga 0.00 -2.78 2.22 0.00"]}, "spin_on_all_atoms_by_element": {"HSE06": {"F": -0.01, "Ga": 0.09, "Mn": 2.76, "N": -0.84}, "DD-PBE0": {"F": 0.0, "Ga": 0.08, "Mn": 2.53, "N": -0.61}, "r²SCAN": {"F": 0.0, "Ga": 0.09, "Mn": 2.34, "N": -0.44}, "PBEsol": {"F": 0.01, "Ga": 0.1, "Mn": 2.01, "N": -0.11}, "PBEsol on the mesh": {"F": 0.01, "Ga": 0.09, "Mn": 1.98, "N": -0.09}}, "isotopes": {"⁵⁵Mn": {"I": "5/2", "γ/2π_MHz/T": 10.529, "Q_barn": 0.33, "natural_abundance_percent": 100.0, "tests_on_radicals": {"with pure d spin": {"all_electron_a_in_HSE06_MHz": -291, "VASP's_error_percent": {"HSE06": -9, "r²SCAN": 13, "PBEsol": 0}}}}, "¹⁹F": {"I": "1/2", "γ/2π_MHz/T": 40.078, "natural_abundance_percent": 100.0, "tests_on_radicals": {"with s-like spin": {"all_electron_a_in_HSE06_MHz": 999, "VASP's_error_percent": {"HSE06": -1, "r²SCAN": 7, "PBEsol": 0}}, "with pure p spin": {"all_electron_a_in_HSE06_MHz": 153, "VASP's_error_percent": {"HSE06": 32, "r²SCAN": 205, "PBEsol": 59}}, "VASP's_error_in_b_in_HSE06_percent": 1}}, "⁶⁹Ga": {"I": "3/2", "γ/2π_MHz/T": 10.248, "Q_barn": 0.171, "natural_abundance_percent": 60.108, "tests_on_radicals": {"with s-like spin": {"all_electron_a_in_HSE06_MHz": 1783, "VASP's_error_percent": {"HSE06": -1, "r²SCAN": -3, "PBEsol": 0}}, "with pure p spin": {"all_electron_a_in_HSE06_MHz": -310, "VASP's_error_percent": {"HSE06": 22, "r²SCAN": 31, "PBEsol": 5}}, "VASP's_error_in_b_in_HSE06_percent": -2}}, "¹⁴N": {"I": "1", "γ/2π_MHz/T": 3.078, "Q_barn": 0.02044, "natural_abundance_percent": 99.632, "tests_on_radicals": {"with s-like spin": {"all_electron_a_in_HSE06_MHz": 127, "VASP's_error_percent": {"HSE06": 2, "r²SCAN": 13, "PBEsol": 5}}, "with pure p spin": {"all_electron_a_in_HSE06_MHz": 26.2, "VASP's_error_percent": {"HSE06": 6, "r²SCAN": 67, "PBEsol": 22}}, "VASP's_error_in_b_in_HSE06_percent": 3}}}, "about_the_shells": "No symmetry was imposed on the runs. The approximate point group has those of the crystal's operations that keep the nearby atoms within 0.07 Å (0.2 Å in a flexible network, if its bonds match), and the main spins and their couplings within 15%, in HSE06 or on a mesh if one was run. Spins and tensors are averaged over it, since the supercell and its k-point often have less symmetry than the defect. Where they split like nuclei by more than that, the group found is too low. A shell is the nuclei of one element that lie about as far from the defect's middle and whose principal values match within about 5% of the largest, by symmetry or by chance. Its values are their mean, and its place, neighbours and axis are those of one of them. Only the defect's own atoms, those with the most spin and the most strongly coupled are given, and none that lies nearly as close to the defect's image in the next cell. The values are for one frozen structure, whose spin can be gathered on fewer atoms than ESR finds. A real centre that hops or tunnels between like distortions shows their average, and one on another of the host's sites may differ.", "approximate_point_group": "Cs", "shells": [{"nucleus": "⁵⁵Mn", "count": 1, "role": "the defect's own and the one with the most spin in HSE06", "place_Å": "0.00 0.85 -0.36", "neighbours": "1 F at 1.85 Å and 4 N at 1.87 to 1.91 Å", "spin_on_each_atom": {"HSE06": 2.758, "DD-PBE0": 2.533, "r²SCAN": 2.342, "PBEsol": 2.008, "PBEsol on the mesh": 1.984}, "spin_in_its_sphere_in_HSE06": {"s": 0.024, "p": -0.008, "d": 2.714}, "isotropic_a_MHz": {"HSE06": -73.5, "DD-PBE0": -84.2, "r²SCAN": -66.3, "PBEsol": -96.6, "PBEsol on the mesh": -95.2}, "core's_part_of_a_in_HSE06_MHz": -349, "axial_b_MHz": {"HSE06": 4.39, "DD-PBE0": 7.53, "r²SCAN": 8.48, "PBEsol": 13.3, "PBEsol on the mesh": 14.3}, "principal_values_in_HSE06_MHz": [-78.0, -77.8, -64.7], "axis_of_b_in_HSE06": "0.00 0.89 -0.45", "quadrupole_coupling_eQVzz/h_MHz": {"HSE06": -60.0, "DD-PBE0": -60.9, "r²SCAN": -58.6, "PBEsol": -60.3, "PBEsol on the mesh": -62.7}, "η_in_HSE06": 0.11}, {"nucleus": "¹⁹F", "count": 1, "role": "the defect's own", "place_Å": "0.00 -0.85 0.36", "from_the_nearest_atom_with_the_most_spin_Å": 1.85, "neighbours": "1 Mn at 1.85 Å and 2 Ga at 2.03 Å", "spin_on_each_atom": {"HSE06": -0.007, "DD-PBE0": -0.003, "r²SCAN": 0.002, "PBEsol": 0.007, "PBEsol on the mesh": 0.007}, "spin_in_its_sphere_in_HSE06": {"p": -0.022}, "isotropic_a_MHz": {"HSE06": 20.3, "DD-PBE0": 19.5, "r²SCAN": 18.9, "PBEsol": 15.5, "PBEsol on the mesh": 15.5}, "core's_part_of_a_in_HSE06_MHz": 16.5, "axial_b_MHz": {"HSE06": -8.35, "DD-PBE0": -7.33, "r²SCAN": -5.07, "PBEsol": -6.28, "PBEsol on the mesh": -6.3}, "principal_values_in_HSE06_MHz": [30.2, 27.1, 3.64], "axis_of_b_in_HSE06": "0.00 0.82 -0.57"}, {"nucleus": "⁶⁹Ga", "count": 2, "place_Å": "1.59 0.00 -3.04", "from_the_nearest_atom_with_the_most_spin_Å": 3.23, "neighbours": "4 N at 1.93 to 1.98 Å", "spin_on_each_atom": {"HSE06": 0.004, "DD-PBE0": 0.004, "r²SCAN": 0.005, "PBEsol": 0.005, "PBEsol on the mesh": 0.004}, "spin_in_its_sphere_in_HSE06": {"s": 0.004, "p": 0.003, "d": -0.003}, "isotropic_a_MHz": {"HSE06": 36.5, "DD-PBE0": 31.4, "r²SCAN": 30.8, "PBEsol": 22.0, "PBEsol on the mesh": 20.4}, "axial_b_MHz": {"HSE06": 0.87, "DD-PBE0": 0.88, "r²SCAN": 0.99, "PBEsol": 1.26, "PBEsol on the mesh": 1.27}, "principal_values_in_HSE06_MHz": [38.3, 36.1, 35.2], "axis_of_b_in_HSE06": "-0.55 0.37 0.75", "quadrupole_coupling_eQVzz/h_MHz": {"HSE06": 20.5, "DD-PBE0": 20.3, "r²SCAN": 19.4, "PBEsol": 19.1, "PBEsol on the mesh": 19.4}, "η_in_HSE06": 0.11}, {"nucleus": "⁶⁹Ga", "count": 2, "place_Å": "3.22 0.95 -0.37", "from_the_nearest_atom_with_the_most_spin_Å": 3.22, "neighbours": "4 N at 1.92 to 1.97 Å", "spin_on_each_atom": {"HSE06": 0.005, "DD-PBE0": 0.005, "r²SCAN": 0.006, "PBEsol": 0.006, "PBEsol on the mesh": 0.005}, "spin_in_its_sphere_in_HSE06": {"s": 0.004, "p": 0.004, "d": -0.003}, "isotropic_a_MHz": {"HSE06": 35.7, "DD-PBE0": 30.6, "r²SCAN": 30.1, "PBEsol": 21.1, "PBEsol on the mesh": 21.4}, "axial_b_MHz": {"HSE06": 0.62, "DD-PBE0": 0.74, "r²SCAN": 0.95, "PBEsol": 1.34, "PBEsol on the mesh": 1.3}, "principal_values_in_HSE06_MHz": [37.0, 35.3, 35.0], "axis_of_b_in_HSE06": "0.99 0.13 0.02", "quadrupole_coupling_eQVzz/h_MHz": {"HSE06": 16.6, "DD-PBE0": 16.5, "r²SCAN": 15.5, "PBEsol": 15.5, "PBEsol on the mesh": 15.6}, "η_in_HSE06": 0.38}, {"nucleus": "⁶⁹Ga", "count": 1, "place_Å": "0.00 2.72 -2.99", "from_the_nearest_atom_with_the_most_spin_Å": 3.23, "neighbours": "4 N at 1.93 to 2.02 Å", "spin_on_each_atom": {"HSE06": 0.008, "DD-PBE0": 0.008, "r²SCAN": 0.009, "PBEsol": 0.011, "PBEsol on the mesh": 0.011}, "spin_in_its_sphere_in_HSE06": {"s": 0.003, "p": 0.006}, "isotropic_a_MHz": {"HSE06": 30.7, "DD-PBE0": 29.3, "r²SCAN": 31.8, "PBEsol": 29.2, "PBEsol on the mesh": 29.0}, "axial_b_MHz": {"HSE06": 2.02, "DD-PBE0": 2.21, "r²SCAN": 2.42, "PBEsol": 2.85, "PBEsol on the mesh": 2.91}, "principal_values_in_HSE06_MHz": [34.7, 28.7, 28.6], "axis_of_b_in_HSE06": "0.00 -0.27 0.96", "quadrupole_coupling_eQVzz/h_MHz": {"HSE06": 20.5, "DD-PBE0": 20.7, "r²SCAN": 20.2, "PBEsol": 20.3, "PBEsol on the mesh": 20.4}, "η_in_HSE06": 0.02}, {"nucleus": "⁶⁹Ga", "count": 2, "place_Å": "1.61 3.66 -0.37", "from_the_nearest_atom_with_the_most_spin_Å": 3.24, "neighbours": "4 N at 1.93 to 2.01 Å", "spin_on_each_atom": {"HSE06": 0.008, "DD-PBE0": 0.008, "r²SCAN": 0.009, "PBEsol": 0.01, "PBEsol on the mesh": 0.009}, "spin_in_its_sphere_in_HSE06": {"s": 0.003, "p": 0.005}, "isotropic_a_MHz": {"HSE06": 29.4, "DD-PBE0": 27.6, "r²SCAN": 29.6, "PBEsol": 26.3, "PBEsol on the mesh": 25.1}, "axial_b_MHz": {"HSE06": 1.75, "DD-PBE0": 1.92, "r²SCAN": 2.1, "PBEsol": 2.47, "PBEsol on the mesh": 2.47}, "principal_values_in_HSE06_MHz": [32.9, 27.7, 27.6], "axis_of_b_in_HSE06": "0.71 0.66 0.23", "quadrupole_coupling_eQVzz/h_MHz": {"HSE06": 17.9, "DD-PBE0": 18.1, "r²SCAN": 17.5, "PBEsol": 17.7, "PBEsol on the mesh": 17.7}, "η_in_HSE06": 0.17}, {"nucleus": "¹⁴N", "count": 1, "place_Å": "0.00 1.04 1.55", "from_the_nearest_atom_with_the_most_spin_Å": 1.91, "neighbours": "1 Mn at 1.91 Å and 3 Ga at 1.94 to 2.06 Å", "spin_on_each_atom": {"HSE06": -0.217, "DD-PBE0": -0.159, "r²SCAN": -0.105, "PBEsol": -0.038, "PBEsol on the mesh": -0.038}, "spin_in_its_sphere_in_HSE06": {"s": -0.007, "p": -0.166}, "isotropic_a_MHz": {"HSE06": -4.41, "DD-PBE0": -3.07, "r²SCAN": -2.91, "PBEsol": -1.16, "PBEsol on the mesh": -1.27}, "core's_part_of_a_in_HSE06_MHz": 6.08, "axial_b_MHz": {"HSE06": -5.33, "DD-PBE0": -4.16, "r²SCAN": -2.99, "PBEsol": -1.89, "PBEsol on the mesh": -1.98}, "principal_values_in_HSE06_MHz": [-15.1, 1.43, 0.42], "axis_of_b_in_HSE06": "0.00 0.18 0.98", "quadrupole_coupling_eQVzz/h_MHz": {"HSE06": 2.52, "DD-PBE0": 2.28, "r²SCAN": 1.92, "PBEsol": 1.53, "PBEsol on the mesh": 1.57}, "η_in_HSE06": 0.59}, {"nucleus": "¹⁴N", "count": 2, "place_Å": "1.59 0.08 -1.06", "from_the_nearest_atom_with_the_most_spin_Å": 1.9, "neighbours": "1 Mn at 1.90 Å and 3 Ga at 1.97 to 2.10 Å", "spin_on_each_atom": {"HSE06": -0.209, "DD-PBE0": -0.153, "r²SCAN": -0.101, "PBEsol": -0.036, "PBEsol on the mesh": -0.037}, "spin_in_its_sphere_in_HSE06": {"s": -0.006, "p": -0.161}, "isotropic_a_MHz": {"HSE06": -3.77, "DD-PBE0": -2.57, "r²SCAN": -2.47, "PBEsol": -0.98, "PBEsol on the mesh": -1.12}, "core's_part_of_a_in_HSE06_MHz": 5.87, "axial_b_MHz": {"HSE06": -5.18, "DD-PBE0": -4.01, "r²SCAN": -2.86, "PBEsol": -1.78, "PBEsol on the mesh": -1.84}, "principal_values_in_HSE06_MHz": [-14.1, 2.07, 0.75], "axis_of_b_in_HSE06": "0.85 -0.32 -0.42", "quadrupole_coupling_eQVzz/h_MHz": {"HSE06": 2.66, "DD-PBE0": 2.43, "r²SCAN": 2.07, "PBEsol": 1.67, "PBEsol on the mesh": 1.71}, "η_in_HSE06": 0.75}], "agreement_between_methods": {"about": "Each is against HSE06. The overlap is 1 − Σ|s − s′|/Σ(|s| + |s′|) over all atoms, and is 1 where their spins are the same. The counts and the mean are over the shells above that have a principal value of 5 MHz or more in HSE06, and the mean is of the changes' sizes, in the principal value whose axis lies nearest to that of HSE06's largest.", "DD-PBE0": {"overlap_of_the_atoms'_spins": 0.93, "shells_with_the_same_sign_of_a": "8 of 8", "same_strongest_shell": true, "mean_change_in_the_largest_principal_value_percent": 14}, "r²SCAN": {"overlap_of_the_atoms'_spins": 0.87, "shells_with_the_same_sign_of_a": "8 of 8", "same_strongest_shell": true, "mean_change_in_the_largest_principal_value_percent": 18}, "PBEsol": {"overlap_of_the_atoms'_spins": 0.75, "shells_with_the_same_sign_of_a": "8 of 8", "same_strongest_shell": true, "mean_change_in_the_largest_principal_value_percent": 35}}, "host_crystal": {"space_group": "P6_3mc", "primitive_cell_Å": ["3.1839 0.0000 0.0000", "-1.5920 2.7574 0.0000", "0.0000 0.0000 5.1846"], "supercell_matrix": [[3, -1, 1], [-2, -3, 2], [1, -2, -2]], "nearest_image_Å": 12.6}, "run_times": ["a rough start in PBEsol or PBEsol+U, an HSE06 relaxation, and the couplings in HSE06 and then in the three other methods, and in PBEsol on a mesh, in VASP (157 atoms): 15,061 s on 32 vCPUs (AMD EPYC)."]}